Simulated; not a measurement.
{"formula": "Hf3Rh2CuAl3", "space_group": "P-62m", "property": "relaxed structure and formation energy", "method": {"name": "r²SCAN", "program": "dft", "known_error": "On alloys and other crystals with few anions or none in our tests, it missed measured formation enthalpies by 0.05 eV per atom and volumes by 1.5% on average. Its competing phases and elements may have used any of our builds. Put on one zero, their energies agreed within 0.13 meV per atom in nine of ten, but about one magnetic run in fifty ended in another state."}, "notes": ["A learned potential took the relaxation's first steps, and DFT finished it. No distortion of lower symmetry was looked for, except any that an order of spins or orbitals brings, so the crystal may be unstable against one.", "The values with spin–orbit coupling rest on a further run, with no atom moved. All the others leave it out.", "The hull is built from a list of measured and predicted phases of these elements, in the same method. Most of those were relaxed by a learned potential and then loosely by DFT, which in a few left the potential's cell as it was.", "In our tests the cohesive energies of 22 transition metals missed by 0.4 eV per atom on average, and a compound carries its elements' errors in proportion.", "The states at the Fermi level are averaged over about 0.1 eV.", "The formation energy is relative to hcp Hf, fcc Rh, fcc Cu and fcc Al.", "Our list of phases has no other structure of this formula, so none was compared."], "values": {"formation_energy_eV_per_atom": -0.762, "energy_above_hull_meV_per_atom": 4, "cohesive_energy_eV_per_atom": 5.72, "band_gap_eV": 0.0, "states_at_fermi_level_per_eV_per_atom": 0.25, "unenhanced_sommerfeld_coefficient_mJ_per_K2_per_mol_of_atoms": 0.59, "density_g_per_cm3": 9.87, "volume_Å3_per_atom": 16.56, "magnetic_order": "none", "formation_energy_with_spin_orbit_eV_per_atom": -0.764, "band_gap_with_spin_orbit_eV": 0.0, "states_at_fermi_level_with_spin_orbit_per_eV_per_atom": 0.26, "dimensions_of_bonding": 3, "is_polar": false, "nearest_neighbours_Å": {"Cu–Al": 2.48, "Rh–Al": 2.71, "Hf–Rh": 2.75}, "neighbours": {"Hf": "4 Rh at 2.75 Å, 1 Cu at 2.88 Å, 6 Al (2 at 2.97 and 4 at 3.03 Å) and 2 Hf at 3.34 Å", "Rh": "3 Al at 2.71 Å and 6 Hf at 2.75 Å", "Cu": "6 Al at 2.48 Å and 3 Hf at 2.88 Å", "Al": "2 Cu at 2.48 Å, 2 Rh at 2.71 Å and 6 Hf (2 at 2.97 and 4 at 3.03 Å)"}, "shortest_distances_of_other_pairs_Å": {"Al–Al": 3.19, "Rh–Rh": 3.34, "Cu–Cu": 3.34}, "lowest_mixture_of_other_formulas": [{"formula": "HfRhAl", "space_group": "Pnma", "share_of_atoms": 0.5, "formation_energy_eV_per_atom": -0.913, "structure_is_from": "our own calculations"}, {"formula": "Hf3RhCu2Al3", "space_group": "P-62m", "share_of_atoms": 0.5, "formation_energy_eV_per_atom": -0.618, "structure_is_from": "OQMD"}], "energy_above_that_mixture_meV_per_atom": 4}, "structure": {"cell": {"a": 7.179, "c": 3.339}, "sites": [["Hf", "3f", 0.4009, 0, 0], ["Rh", "2d", "1/3", "2/3", 0.5], ["Cu", "1a", 0, 0, 0], ["Al", "3g", 0.7438, 0, 0.5]], "relaxed_in": "r²SCAN", "before_relaxation": {"source": "a calculated one from the Open Quantum Materials Database", "space_group": "P-62m", "cell": {"a": 7.112, "c": 3.429}, "sites": [["Hf", "3f", 0.4037, 0, 0], ["Rh", "2d", "1/3", "2/3", 0.5], ["Cu", "1a", 0, 0, 0], ["Al", "3g", 0.7451, 0, 0.5]]}}, "notes_on_the_results": {"notes": ["No lower state came from starting with parallel spins.", "Its electrons could fill whole bands, but these overlap the next by at least 1.39 eV."]}, "run_times": {"relaxation_and_ground_state": ["The learned potential PET-MAD, first guess at the structure, which DFT may not use (9 atoms): 12 s on 4 vCPUs (AMD EPYC).", "r²SCAN single point, 5 runs (9 atoms): from 12 s (275 k-points, light settings) to 25 s (735 k-points) on 4 vCPUs (AMD EPYC), summing to 98 s.", "r²SCAN relaxation (9 atoms, 297 k-points, 6 steps): 32 s on 4 vCPUs (AMD EPYC).", "r²SCAN relaxation (9 atoms, 735 k-points, 5 steps): 15 s on 16 vCPUs (AMD EPYC).", "r²SCAN single point with band energies (9 atoms, 432 k-points, bands at 144 k-points): 13 s on 16 vCPUs (AMD EPYC).", "r²SCAN single point with density of states (9 atoms, 144 k-points, 1,152-point k-mesh for the density of states): 26 s on 4 vCPUs (AMD EPYC).", "r²SCAN+SOC single point with density of states (9 atoms, 144 k-points, 1,152-point k-mesh for the density of states): 26 s on 16 vCPUs (AMD EPYC).", "Together these used 26 vCPU-minutes."]}}